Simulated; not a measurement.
{"formula": "Ca2Pd4Sn3As", "space_group": "P-4m2", "property": "Mössbauer parameters", "of": {"nucleus": "119Sn"}, "method": {"name": "r²SCAN", "program": "dft", "known_error": "In our tests its isomer shifts missed 27 measured ones by 0.12 mm/s on average, and its splittings were typically a quarter off, and too large for tin(II)."}, "notes": ["The parameters are for atoms at rest. Velocities are for the γ ray of 23.87 keV. The splitting has the sign of eQVzz, for the excited level's tabulated quadrupole moment Q of −132 mb (Stone, IAEA, INDC(NDS)-0833, 2021). A site's number counts its element's sites in the structure's order.", "The isomer shift is against CaSnO₃ or SnO₂, from the density at the nucleus by a straight line that is fitted to the measured shifts of 27 sites. How well it ranks similar crystals hasn't been tested.", "Spin–orbit coupling is left out, which can move the gradients at and beside Sn. In our tests it moved some heavy elements' by next to nothing, and Bi's in Bi₂Se₃ by over half."], "structure": {"cell": {"a": 4.515, "c": 10.669}, "sites": [["Ca", "2g", 0, 0.5, 0.253], ["Pd", "1a", 0, 0, 0], ["Pd", "1b", 0.5, 0.5, 0], ["Pd", "2g", 0, 0.5, 0.6274], ["Sn", "1c", 0.5, 0.5, 0.5], ["Sn", "2g", 0, 0.5, 0.8717], ["As", "1d", 0, 0, 0.5]], "relaxed_in": "r²SCAN", "starting_structure": "a guess, made by putting other elements into a known structure and scaling its cell"}, "values": {"sites": {"Sn1": {"isomer_shift_mm_per_s": 2.08, "quadrupole_splitting_mm_per_s": 1.52, "Vzz_1e21_V_per_m2": -18.3, "asymmetry": 0, "Vzz_axis": "along c"}, "Sn2": {"isomer_shift_mm_per_s": 1.78, "quadrupole_splitting_mm_per_s": 0.13, "Vzz_1e21_V_per_m2": -1.46, "asymmetry": 0.45, "Vzz_axis": "along c (towards a neighbouring Pd)"}}, "mean_isomer_shift_mm_per_s": 1.88}, "ground_state": {"method": "r²SCAN", "program": "dft", "energy_above_hull_meV_per_atom": 108, "magnetic_order": "none"}, "notes_on_the_results": {"notes": ["At Sn2, a coarser mesh of k-points changes the quadrupole splitting by 0.01 mm/s.", "By Löwdin's projections, Sn1's valence shell holds 1.48 s and 2.70 p electrons, of which the p orbital along the axis of Vzz holds 1.11 electrons, and the two across it 0.79 each on average; Sn2's valence shell holds 1.42 s and 2.94 p electrons, of which the p orbital along the axis of Vzz holds 0.96 electrons, and the two across it 0.99 each on average. These counts move charge from anions to cations, so they compare only between sites with like neighbours, and to about 0.03 electron. In our tests such counts followed large changes of a gradient, but not always those of about 10%. In a few test crystals an s electron was worth about +3.6 mm/s of shift, and a p electron −0.4."]}, "run_times": {"this_property": ["r²SCAN single point with electric field gradients (10 atoms, 1,800 k-points): 41 s on 16 vCPUs (AMD EPYC).", "r²SCAN single point with electric field gradients (10 atoms, 800 k-points): 67 s on 4 vCPUs (AMD EPYC).", "r²SCAN single point (10 atoms, 384 k-points): 58 s on 4 vCPUs (AMD EPYC).", "Together these used 19 vCPU-minutes."]}}